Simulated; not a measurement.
{"formula": "Ni3Pt0.75Al0.25", "space_group": "Pm-3m", "property": "random alloy", "of": {"alloy": "Ni3Pt1-xAlx", "x": 0.25}, "method": {"name": "r²SCAN on a special quasirandom cell of 64 atoms, at 0 K and without the entropy of mixing", "program": "The DFT code, and icet 4.0 for the arrangement", "known_error": "We have no test on such alloys, and in our tests on eight alloys of two metals, the mixing energy missed the measured or fitted one by 17 meV per atom on average, and by 48 in Cu–Au."}, "notes": ["In our tests on metals, r²SCAN made strong magnets' moments 14% too large on average, and gave moments to many that have no magnetic order, which can also shift a mixing energy.", "Spin–orbit coupling is left out, though it is strong on Pt, and can change or remove the moments, and with them the order and any gap.", "The cell holds only 4 Al atoms, so it is a rough stand-in for a random alloy.", "The distances are means over each shared site's 12 nearest atoms.", "The formation energy is relative to ferromagnetic fcc Ni, fcc Pt and fcc Al."], "values": {"mixing_energy_meV_per_atom": 18.2, "interaction_parameter_eV_per_shared_site": 0.389, "formation_energy_eV_per_atom": -0.155, "net_spin_moment_μB_per_atom": 0.56, "mean_sizes_of_spin_moments_in_atomic_spheres_μB": {"Ni": 0.74, "Pt": 0.31}, "density_g_per_cm3": 11.69, "volume_Å3_per_atom": 11.69, "volume_above_vegards_law_percent": 0.3, "mean_nearest_neighbour_distances_Å": {"Ni–Pt": 2.56, "Ni–Al": 2.52}}, "structure": {"cell": {"a": 3.602}, "sites": [["Ni", "3c", 0, 0.5, 0.5], [{"Pt": 0.75, "Al": 0.25}, "1a", 0, 0, 0]], "relaxed_in": "r²SCAN", "starting_structure": "one between the relaxed Ni3Pt and Ni3Al, both begun in the structure of Ni3Pt, which is a calculated one from the Materials Project"}, "ground_state": {"method": "r²SCAN", "program": "dft", "energy_above_hull_meV_per_atom": 45}, "notes_on_the_results": {"notes": ["Among measured and predicted phases the hull is of Ni, Ni3Pt (Pm-3m) and Pt2NiAl (P4/mmm), and lies 27 meV per atom below the end members in this structure, from which the mixing energy is taken.", "The mixing energy takes the end members on the cell's own k-points, and would be 18.6 meV per atom with them on their usual meshes. In our tests on small cells of metals, the k-points left errors of up to 4 meV per atom in the mixing energy.", "The cell's spins were started in the ferromagnetic order that was found for Ni3Pt, but any on Al as they lie in Ni3Al. No other start was tried, so a lower state may exist, and a real alloy's spins may be disordered. The mixing energy is taken from each end member's own lowest state, which for Ni3Al is ferromagnetic.", "The structure is the supercell's average, in Ni3Pt's symmetry, and the atoms lie up to 0.05 Å from its sites. A learned potential took the relaxation's first steps, and DFT finished it.", "Another structure of this formula, one from the Materials Project in space group P4/mmm, lies 5 meV per atom below the crystal. That structure has a formation energy of −0.160 eV per atom and 11.7 Å³ per atom, and is listed with 16 atoms in its primitive cell. On its own mesh of k-points, that structure's gap is zero in r²SCAN."]}, "run_times": {"this_property": ["r²SCAN single point, 10 runs: from 4 s (4 atoms, 11×11×11 k-mesh, light settings) to 36 s (8 atoms, 512 k-points, spin-polarised, light settings) on 4 vCPUs, summing to 2.9 min.", "r²SCAN single point (16 atoms, 256 k-points, spin-polarised, light settings): 5 s on 16 vCPUs (AMD EPYC).", "r²SCAN relaxation (4 atoms, 864 k-points, spin-polarised, 4 steps): 11 s on 4 vCPUs (Intel Xeon).", "r²SCAN relaxation, 2 runs (spin-polarised): 5 s (8 atoms, 432 k-points, 5 steps) and 7 s (4 atoms, 4,394 k-points, 4 steps) on 16 vCPUs (AMD EPYC).", "r²SCAN single point, 3 runs (4 atoms, 11×11×11 k-mesh, spin-polarised, light settings): 11 to 66 s each on 4 vCPUs, summing to 1.9 min.", "r²SCAN single point with band energies (4 atoms, 4,394 k-points, bands at 176 k-points, spin-polarised): 27 s on 4 vCPUs (Intel Xeon).", "r²SCAN single point with density of states (4 atoms, 2,916 k-points, spin-polarised): 17 s on 4 vCPUs (Intel Xeon).", "r²SCAN+SOC single point with density of states (4 atoms, 2,916 k-points): 52 s on 16 vCPUs (AMD EPYC).", "The learned potential PET-OMat, first guess at the structure, which DFT may not use (4 atoms): 9 s on 4 vCPUs (AMD EPYC).", "r²SCAN single point, 11 runs: from 4 s (4 atoms, 256 k-points, spin-polarised) to 22 s (8 atoms, 512 k-points, spin-polarised, light settings) on 4 vCPUs, summing to 1.9 min.", "r²SCAN single point, 2 runs (spin-polarised): 8 s (16 atoms, 256 k-points, light settings) and 16 min (64 atoms, 5×5×5 k-mesh) on 16 vCPUs (AMD EPYC).", "r²SCAN relaxation, 2 runs (4 atoms): 11 s (864 k-points, spin-polarised, 5 steps) and 12 s (4,394 k-points, 6 steps) on 4 vCPUs.", "r²SCAN relaxation, 2 runs (spin-polarised): 7 s (4 atoms, 4,394 k-points, 4 steps) and 12 min (64 atoms, 60 k-points, 5 steps) on 16 vCPUs (AMD EPYC).", "r²SCAN single point with band energies (4 atoms, 4,394 k-points, bands at 176 k-points, spin-polarised): 19 s on 4 vCPUs (AMD EPYC).", "The learned potential PET-OMat, relaxations of the shaken end members, with the choice of their supercell (64 atoms): 14 s on 4 vCPUs (AMD EPYC).", "icet and the learned potential PET-OMat, search for a special quasirandom structure, and its relaxation to start DFT from (64 atoms): 11 s on 4 vCPUs (AMD EPYC).", "Together these used 8.4 vCPU-hours.", "Of these, the runs added for a random alloy's supercell (methods run: r²SCAN, a learned potential) used 8.1 vCPU-hours.", "A calculation may also rest on runs that weren't added for it.", "Its runs, timed or not, include those on its pure end members."]}}